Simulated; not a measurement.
{"formula": "PaPt5", "space_group": "F-43m", "property": "surface energy and work function", "of": {"face": "(1 1 0)", "termination": "half a plane of Pt, with PaPt3 at 1.32 Å beneath it as cut"}, "method": {"name": "r²SCAN on a slab", "program": "dft", "known_error": "In our r²SCAN tests, work functions were 0.2 eV too low on average and up to 0.7 (37 faces of 16 crystals), and five elements' mean surface energies within 21% of measurement; compounds' are untested."}, "notes": ["The slab has no spin, so any moment that Pa would take up at the face is left out.", "The surface stress is rough: in our test on one face of a metal, it went from 0.8 to 1.9 N/m with the mesh and the thickness.", "The cut leaves half of one plane on each side, and a face that ends in a whole plane can have very different values.", "The cut breaks 33.0 Pt–Pt (2.63 to 3.10 Å) and 22.8 Pa–Pt (3.10 to 3.23 Å) bonds per nm², for the two new faces together.", "The slab is bare and stoichiometric. A learned potential (PET-OMat) chose its cut and starting positions, from which r²SCAN relaxed it. A reconstruction may have been missed, and no other thickness was tried.", "The values leave out spin–orbit coupling.", "The remaining notes are on the crystal's structure and ground state.", "Few compounds of Pa have been made, so a missing competing phase is likelier than usual.", "DFT can miss strong correlation in the 5f bands of protactinium, so the real states at the Fermi level may be quite different."], "values": {"surface_energy_J_per_m2": 1.85, "work_function_eV": 4.77, "tensile_surface_stress_averaged_over_directions_N_per_m": 2.1, "outer_atoms_move_out_from_slab_middle_A": {"Pt": -0.35}}, "structure": {"cell": {"a": 7.469}, "sites": [["Pa", "4a", 0, 0, 0], ["Pt", "4c", 0.25, 0.25, 0.25], ["Pt", "16e", 0.6245, 0.6245, 0.6245]], "relaxed_in": "r²SCAN", "starting_structure": "a calculated one from the Materials Project", "slab": {"atoms": 60, "thickness_A": 13.2, "surface_cell": {"a": 7.47, "b": 10.56, "gamma": 90.0}}}, "ground_state": {"method": "r²SCAN", "program": "dft", "energy_above_hull_meV_per_atom": 0, "magnetic_order": "none"}, "notes_on_the_results": {"notes": ["Another cut of this face gives 1.79 J/m², as the mean of its two sides."]}, "run_times": {"this_property": ["The learned potential PET-OMat, first guess at the structure, which DFT may not use (6 atoms): 12 s on 4 vCPUs (AMD EPYC).", "The learned potential PET-OMat, screening and relaxations of candidate slabs, 3 runs (at most 112 atoms): from 85 s (1 face) to 4.6 min (7 faces) on 16 vCPUs (AMD EPYC), summing to 7.5 min.", "r²SCAN relaxation in a fixed cell, 6 runs (cell with vacuum): from 27 s (24 atoms, 49 k-points, 5 steps) to 1.9 min (60 atoms, 20 k-points, 6 steps) on 16 vCPUs, summing to 7.2 min.", "r²SCAN single point, 8 runs: from 25 s (24 atoms, 121 k-points, cell with vacuum) to 3.6 min (60 atoms, 48 k-points, cell with vacuum) on 16 vCPUs (AMD EPYC), summing to 11 min.", "r²SCAN single point, 3 runs (6 atoms): from 82 s (1,936 k-points) to 2.6 min (2,200 k-points) on 4 vCPUs (AMD EPYC), summing to 5.5 min.", "Together these used 7.3 vCPU-hours.", "These runs were for 6 cuts of its faces together."]}}